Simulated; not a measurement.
{"formula": "NiSi3P4", "space_group": "I-42m", "property": "elastic stiffness", "method": {"name": "r²SCAN, from the stresses under strains of about 1% with the atoms relaxed, at 0 K", "program": "dft", "known_error": "In our tests of r²SCAN on semiconductors and insulators without moments, the bulk modulus was typically 6% from the measured one (167 crystals), and the shear modulus 4%, mostly too high (57)."}, "notes": ["The constants are the independent ones, in Voigt's notation, with x along a and y in the plane of a and b.", "The first three moduli are a polycrystal's, as Hill's means of Reuss's and Voigt's bounds, and they give the sound speeds and the Debye temperature. The hydrostatic bulk modulus is a single crystal's, in the limit of zero pressure. The minimum conductivity is Cahill's estimate of what vibrations alone would carry in the same solid fully disordered, at high temperature, and isn't the crystal's.", "An elastically stable crystal can still have unstable vibrations."], "caution": "The crystal's structure or ground state is in some doubt; see the notes after the results.", "structure": {"cell": {"a": 5.17, "c": 10.368}, "sites": [["Ni", "2a", 0, 0, 0], ["Si", "2b", 0, 0, 0.5], ["Si", "4d", 0, 0.5, 0.25], ["P", "8i", 0.2412, 0.2412, 0.1186]], "relaxed_in": "r²SCAN", "starting_structure": "a measured one from the Crystallography Open Database"}, "values": {"bulk_modulus_GPa": 116, "shear_modulus_GPa": 70.5, "young_modulus_GPa": 176, "poisson_ratio": 0.25, "elastically_stable": true, "elastic_constants_GPa": {"C11": 183, "C12": 81.2, "C13": 82.2, "C33": 186, "C44": 87.9, "C66": 87.0}, "density_g_per_cm3": 3.2, "hydrostatic_bulk_modulus_GPa": 116, "bulk_modulus_bounds_GPa": [116, 116], "shear_modulus_bounds_GPa": [68.0, 72.9], "universal_anisotropy_index": 0.36, "bulk_over_shear_modulus": 1.64, "young_moduli_along_x_y_z_GPa": [133, 133, 135], "linear_compressibilities_along_x_y_z_per_TPa": [2.92, 2.92, 2.8], "longitudinal_sound_speed_km_per_s": 8.1, "transverse_sound_speed_km_per_s": 4.69, "mean_sound_speed_km_per_s": 5.21, "debye_temperature_K": 599, "minimum_lattice_thermal_conductivity_W_per_m_K": 1.5}, "ground_state": {"method": "r²SCAN", "program": "dft", "energy_above_hull_meV_per_atom": 0, "magnetic_order": "none"}, "notes_on_the_results": {"notes": ["The remaining notes are on the crystal's structure and ground state.", "In r²SCAN, a gap as narrow as this crystal's is often half the real one, or less."]}, "run_times": {"this_property": ["r²SCAN relaxation in a fixed cell for the elastic constants, 4 runs (8 atoms, 13×13×13 k-mesh, 4 steps): 48 to 62 s each on 16 vCPUs (AMD EPYC), summing to 3.5 min."]}}